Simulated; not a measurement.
{"formula": "HgCl", "space_group": "I4/mmm", "property": "the optical frequencies, with the atoms that move in each", "method": {"name": "lattice dynamics at Γ, starting from the crystal as relaxed in PBE0", "program": "our DFT code", "run_in": "PBE0", "as_run": ["Our DFT code calculated the vibrations at Γ by perturbation theory in PBE0, for the relaxed crystal."], "in_general": "The harmonic frequencies at the zone centre of the primitive cell are calculated in the ground state's own method and magnetic order, for a metal or an insulator. They leave out the longitudinal shift, anharmonicity and the rest of the zone, so they can't show that a crystal is stable. Against 15 or more crystals' measurements, r²SCAN's and HSE06's highest frequency was typically 2 or 3% off, more if soft. Our DFT code gives the force constants, or VASP the forces on displaced atoms, from which our own scripts take them. The scripts impose the crystal's symmetry and the acoustic sum rule, and find the modes."}, "notes": ["Our DFT code calculated the vibrations at Γ by perturbation theory in PBE0, for the relaxed crystal."], "values": {"lowest_optical_vibration_at_Γ_in_cm⁻¹": 36, "highest_vibration_at_Γ_without_the_longitudinal_shift_in_cm⁻¹": 287}, "structure": {"cell": {"a": 4.701, "c": 11.026}, "sites": [["Hg", "4e", 0, 0, 0.1164], ["Cl", "4e", 0, 0, 0.3345]], "relaxed_in": "PBE0", "starting_structure": "a measured one from the Crystallography Open Database"}, "notes_on_the_results": {"notes": ["Optical vibrations at Γ in cm⁻¹, each with the element that has the largest share of its kinetic energy: 36 (×2, 92% Hg), 47 (×2, 85% Cl), 118 (×2, 92% Cl), 159 (73% Hg), 253 (85% Cl), 287 (73% Cl). In a polar crystal these are the transverse frequencies.", "Each element's frequency in cm⁻¹, if one of its atoms moved in every primitive cell, all in step, with the other atoms held, as a root mean square over sites and directions: Hg 96 and Cl 159. The root mean square of all the frequencies at Γ, with the three acoustic ones as zero, is 131 cm⁻¹."]}, "run_times": {"this_calculation": ["Our DFT code, PBE0 DFPT Γ-point phonons with their ground state (4 atoms, 75 k-points): 3.8 min on 16 vCPUs (Intel Xeon)."]}}